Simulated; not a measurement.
{"formula": "BaNiSe2", "space_group": "P4/nmm", "property": "magnetic ground state among collinear orders", "method": {"name": "r²SCAN", "program": "dft", "known_error": "On metals of V to Ni other than oxides and halides in our tests, it told rightly whether a magnet has a net moment or is an antiferromagnet in 82 of 96, made strong magnets' net moments 14% too large on average, and gave moments to 13 of 22 that have no magnetic order. Its competing phases and elements may have used any of our builds. Put on one zero, their energies agreed within 0.13 meV per atom in nine of ten, but about one magnetic run in fifty ended in another state."}, "notes": ["The moments are spins alone, and a site's is that within a sphere whose radius is about 0.4 of its atom's shortest bond.", "A label such as Se2 counts that element's sites, in the structure's order.", "Plain r²SCAN's moments in the antiferromagnetic metals that we tested were about right where the measured ones are large, but 1 to 2 μB too high where those are about 2 μB or less. Plain r²SCAN also gives moments, small or large, to many metals that have no magnetic order.", "Without a U, r²SCAN can turn an insulating sulfide or selenide with moments into a metal, as r²SCAN did GaV₄S₈ in our tests, though most such metals had no gap in HSE06 either."], "caution": "Some of these results are doubtful; see the notes after them.", "values": {"magnetic_order": "antiferromagnetic", "kind_of_order_is_decided_in_this_method": true, "net_moment_μB_per_formula_unit": 0.0, "site_moments_μB": {"Ni": [0.95, -0.95], "Se2": [0.04, -0.04]}, "list_of_orders": [{"order": "the ground state's order (spins opposed in half of the Ni–Ni pairs at 3.66 Å, all at 4.65 Å and half at 8.38 Å)", "energy_meV_per_magnetic_atom": -50}, {"order": "spins opposed in all of the Ni–Ni pairs at 3.66 Å, none at 4.65 Å and all at 8.38 Å", "energy_meV_per_magnetic_atom": -25}, {"order": "spins opposed in all of the Ni–Ni pairs at 3.66 Å, none at 4.65 Å and none at 8.38 Å", "energy_meV_per_magnetic_atom": -19.0}, {"order": "spins opposed in half of the Ni–Ni pairs at 3.66 Å, half at 4.65 Å and half at 8.38 Å", "energy_meV_per_magnetic_atom": -7.4}, {"order": "parallel spins", "energy_meV_per_magnetic_atom": 0}]}, "structure": {"origin_choice": 2, "cell": {"a": 4.659, "c": 9.276}, "sites": [["Ba", "2c", 0.25, 0.25, 0.3014], ["Ni", "2c", 0.25, 0.25, 0.9136], ["Se", "2a", 0.75, 0.25, 0], ["Se", "2c", 0.25, 0.25, 0.6538]], "relaxed_in": "r²SCAN", "starting_structure": "a calculated one from the Open Quantum Materials Database"}, "ground_state": {"method": "r²SCAN", "program": "dft", "energy_above_hull_meV_per_atom": 35}, "notes_on_the_results": {"notes": ["By their coarse meshes of k-points, the list's energies can be several meV off.", "Spins are opposed in half of the Ni–Ni pairs at 3.66 Å and in all at 4.66 Å. The spins form alternating (110) layers, 3.3 Å apart. The pairs that Se bridges at over 140° are Ni–Se–Ni at 4.66 Å (142°), all opposed.", "This is the lowest state found from seven collinear starts. The list's distances and energies, per Ni, are from rougher runs with fewer k-points, on the structure relaxed from parallel spins. With the two compared states relaxed and with the full k-points, this state lies 50 meV per Ni below parallel spins. The list leaves out further states, from +1.1 up.", "In its magnetic order, a distortion strains the crystal by up to 0.3%, which is averaged out in the structure that is given."]}}